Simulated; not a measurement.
{"formula": "K3HSe2O8", "space_group": "C2/c", "property": "Seebeck coefficient against doping and temperature", "of": {"carriers": "holes"}, "method": {"name": "Boltzmann equation at a constant relaxation time, on HSE06's bands with spin–orbit coupling, as our own script fitted them to its levels and r²SCAN's", "program": "The DFT code and BoltzTraP2 26.3.1", "known_error": "In our only tests with gaps over 1 eV in r²SCAN, on three oxides and TiCoSb, whose gaps reach 2.2 eV, it fell short of all 14 measured coefficients, typically by a third. Our checks add no k-points between the lines that a note describes, so a value can occasionally be off by several times what they show, above all where many bands cross near an edge, as in a supercell."}, "notes": ["Each mass is that of one parabolic band with as many holes and the same conductivity or Seebeck coefficient.", "While one sign of carrier conducts, the coefficient depends on how the relaxation time changes with energy, and not on its length. The second set of values has scattering in proportion to the density of states, which in doped crystals missed measurements by more, nearly always falling short, and sometimes had the wrong sign.", "Doping only moves the Fermi level in the static crystal's bands, which is crude at 10²¹ per cm³. Phonon drag and polarons are left out, and whether the crystal can be so doped or so heated isn't calculated.", "The remaining notes are on the crystal's structure and ground state.", "The gap in r²SCAN is typically 20 to 30% too narrow, by our tests."], "caution": "Some of these results are doubtful; see the notes after them.", "structure": {"cell": {"a": 14.928, "b": 5.904, "c": 10.088, "beta": 103.78}, "sites": [["K", "4e", 0, 0.2391, 0.25], ["K", "8f", 0.1947, 0.2662, 0.6518], ["H", "4a", 0, 0, 0], ["Se", "8f", 0.1166, 0.2293, 0.9612], ["O", "8f", 0.0015, 0.1739, 0.9364], ["O", "8f", 0.1287, 0.4624, 0.8808], ["O", "8f", 0.155, 0.2506, 0.1267], ["O", "8f", 0.1592, 0.0082, 0.9001]], "relaxed_in": "r²SCAN", "starting_structure": "a measured one from the Crystallography Open Database"}, "values": {"net_doping_per_cm3": [1e+18, 1e+19, 1e+20, 1e+21], "seebeck_coefficient_microvolt_per_K": {"300 K": [686, 488, 291, 114], "600 K": [776, 577, 380, 188], "900 K": [826, 627, 429, 234]}, "seebeck_coefficient_with_scattering_by_density_of_states_microvolt_per_K": {"300 K": [649, 450, 251, 52], "600 K": [722, 524, 326, 128], "900 K": [775, 577, 379, 181]}, "seebeck_coefficient_by_axis_microvolt_per_K": {"best conducting": {"300 K": [684, 486, 289, 109], "600 K": [771, 572, 374, 182], "900 K": [820, 622, 424, 228]}, "second": {"300 K": [684, 486, 289, 114], "600 K": [774, 576, 378, 186], "900 K": [821, 622, 424, 228]}, "third": {"300 K": [null, null, null, 265], "600 K": [894, 695, 496, 291], "900 K": [927, 729, 530, 331]}}, "conductivity_over_relaxation_time_1e18_per_ohm_m_s": {"300 K": [0.0059, 0.059, 0.57, 4.5], "600 K": [0.0031, 0.031, 0.3, 2.6], "900 K": [0.0018, 0.018, 0.18, 1.7]}, "conductivity_over_relaxation_time_by_axis_1e18_per_ohm_m_s": {"best conducting": {"300 K": [0.0093, 0.093, 0.91, 7.0], "600 K": [0.0047, 0.047, 0.46, 3.9], "900 K": [0.0028, 0.028, 0.27, 2.5]}, "second": {"300 K": [0.0082, 0.082, 0.8, 6.1], "600 K": [0.0042, 0.042, 0.42, 3.5], "900 K": [0.0025, 0.025, 0.25, 2.2]}, "third": {"300 K": [null, null, null, 0.27], "600 K": [0.00027, 0.0027, 0.027, 0.29], "900 K": [0.00027, 0.0027, 0.027, 0.27]}}, "fermi_level_below_the_valence_band_top_eV": {"300 K": [-0.16, -0.1, -0.03, 0.05], "600 K": [-0.38, -0.26, -0.14, -0.01], "900 K": [-0.62, -0.44, -0.27, -0.08]}, "conductivity_mass_in_electron_masses": {"300 K": [4.8, 4.8, 4.9, 6.3], "600 K": [9.2, 9.2, 9.3, 11], "900 K": [15, 15, 15, 17]}, "seebeck_mass_in_electron_masses": {"300 K": [4.4, 4.4, 4.4, 4.2], "600 K": [4.5, 4.4, 4.4, 4.3], "900 K": [4.4, 4.4, 4.4, 4.3]}, "highest_power_factor_over_relaxation_time_1e10_W_per_m_K2_s": {"300 K": 6.7, "600 K": 9.1, "900 K": 9.0}, "doping_at_that_power_factor_per_cm3": {"300 K": 4e+20, "600 K": 1e+21, "900 K": 1e+21}, "seebeck_coefficient_at_that_power_factor_microvolt_per_K": {"300 K": 172, "600 K": 188, "900 K": 234}, "gap_of_these_bands_eV": 5.92}, "ground_state": {"method": "r²SCAN", "program": "dft", "energy_above_hull_meV_per_atom": 0, "magnetic_order": "none"}, "notes_on_the_results": {"notes": ["The bands are r²SCAN's, corrected by a fit to HSE06's own levels at 36 k-points. Near the edges the fit misses a point that is left out of it by about 2 meV, on average.", "The bands have a gap of 5.92 eV, against a gap of 4.65 eV in r²SCAN with spin–orbit coupling.", "Within 0.3 eV of their top, the valence bands have maxima at Γ (one valley), at the zone-boundary point k = (1, 0, 0) (one valley, shared by 2 bands, 0.09 eV lower), at a point near k = (0.19, 0, 0.36) (one valley, 0.22 eV lower) and at the zone-boundary point k = (1, 0, −0.5) (one valley, 0.24 eV lower). Here k is in the reciprocal axes of the conventional cell. Valleys with a barrier of under 15 meV between them count as one. Where two bands cross, the interpolation can make the crossing look like a valley.", "The sums count the calculated bands' states within 1.2 eV of the band edges, with BoltzTraP2's limit on the Fermi function's argument (fd._FD_XMAX) set to 60. For the second set, our script finds the mean squared velocity at each energy in bins of 0.005 meV, on up to eight randomly shifted k-meshes.", "BoltzTraP2 interpolated the bands from 597 k-points that symmetry leaves distinct, and misses further points near the edges by about 1 meV. The crystal's lattice planes lie up to 9.8 Å apart, so each k-point near a band edge was put on a line of 16 across the zone, at right angles to those planes. As a check, the sums were repeated with lines of half as many, and with a Fourier series that is smoother from one line to the next, each time with other random shifts. That changes the given tables of Seebeck coefficients and conductivities by 3% or less, with a coefficient's size taken as at least 86 μV/K and at most 500. The values along an axis are null wherever it conducts under 2% as well as the best, since the fit's errors of a few meV can exceed the bands' own dispersion along it.", "The values without an axis are for grains of all orientations side by side. In so low a symmetry the axes are the conductivity's principal ones, which are found anew at each doping and temperature. It can conduct under 5% as well along the third as it does at best, so the coefficient there is of little use.", "The highest power factor is sought among the dopings of 10¹⁷ to 10²¹ per cm³ that give the coefficient the carriers' own sign, and leave the Fermi level within 0.5 eV of the gap. At 600 and 900 K it is still rising at one of those limits."]}, "run_times": {"this_property": ["r²SCAN+SOC single point with band energies, 5 runs (28 atoms, 24 k-points): from 18 s (bands at 5 k-points) to 63 s (bands at 71 k-points) on 16 vCPUs (Intel Xeon), summing to 2.8 min.", "Gaussian-process model of a hybrid's correction to the bands, 3 runs: 1 s each on 4 vCPUs (AMD EPYC), summing to 3 s.", "HSE06+SOC single point with band energies, 5 runs (28 atoms, 15 k-points, bands at 6 k-points, light settings): 1.8 to 2.2 min each on 32 vCPUs (Intel Xeon), summing to 9.8 min.", "r²SCAN+SOC single point with band energies, 7 runs (28 atoms, 24 k-points): from 2.1 min (bands at 71 k-points) to 3.7 min (bands at 72 k-points) on 16 vCPUs (Intel Xeon), summing to 20 min.", "BoltzTraP2, band interpolation and Boltzmann transport, 3 runs (28 atoms, 19 bands): from 29 s (597 irreducible k-points) to 38 s (304 irreducible k-points) on 4 vCPUs (Intel Xeon), summing to 1.8 min.", "BoltzTraP2, band interpolation and search for valleys (28 atoms, 19 bands, 103 irreducible k-points): 4 s on 4 vCPUs (Intel Xeon).", "Together these used 11 vCPU-hours."]}}